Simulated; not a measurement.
{"property": "local vibrational modes of a defect", "host": "bulk hexagonal BN", "formula": "BN", "defect": "Mg on a site of B paired with N on a site of B", "symbol": "Mg_B–N_B", "charge": "0", "space_group_of_the_host": "P6_3/mmc", "series": ["Local modes of N on a site of B paired with another defect, in bulk hexagonal BN", "Local modes of Mg_B–N_B in bulk hexagonal BN, by charge", "Local modes of Mg_B–N_B(0) across hosts"], "method": "Every value is calculated by DFT, and not measured, in the plane-wave PAW program VASP 6.6.1, and is in the meta-GGA r²SCAN unless it's under another method's name. The cell has 96 sites, on the measured lattice (Wyckoff, Crystal Structures, volume 1, 1963), with one mean-value k-point, a cutoff of 500 eV and the PAW files B_GW, Mg and N_GW_new. Each run began with a rough one in PBEsol. The form and spin that it starts from were the lowest at this charge in HSE06, in a search of many sites, shapes and spins in our DFT code, on an earlier build, in which this charge is stable for some Fermi levels. That leaves out states whose carrier spreads into the host's bands. Such a search misses a lower form in about 4% of cases. r²SCAN relaxed that start, and moved the light atom (N#1) by ±0.02 Å along three axes. The other force constants began as the perfect supercell's in r²SCAN, with guessed springs for new bonds. Those that a local mode needs were then calculated, by further moves along it, until at least 95% of it lay along calculated moves. That analysis is by our own code. To compare methods, the screened hybrid HSE06 and the GGAs PBEsol and RPBE were each set to relax the defect in that cell, and to move one light atom there along its stiffest axis. All keep that one lattice. Each method's own would change its values. There is no dispersion term, spin–orbit coupling, temperature or zero-point expansion of the lattice.", "lab_check": "For modes of heavier atoms, r²SCAN passed a check against 45 measured lines in semiconductors, with none in an oxide. It found no mode for one. Its harmonic values of the rest were 2.0% off on average and 9% at worst, and its changes between defects in one host were 8% off, with the right sign in 269 of the 270 that were over 3%. HSE06 was about 2% off, and PBEsol and RPBE 3 to 4% too low. Over both H and heavier atoms, 45 isotope shifts were 4.6% off. Most of the measured lines were read in abstracts, reviews and tables, and no mode in a gap of the host's bands was among them.", "known_error": "In 95 defects in oxides, nitrides and other crystals with wide gaps, a cell of about twice this size changed local modes by 0.5% on average and 2.6% at most, but for one that relaxed otherwise. A 2×2×2 k-mesh changed those of about 120 defects by 0.2% on average and 3% at most. Harder PAW files at 950 eV changed 115 defects' modes by 0.5% on average and 7% at most. Moving every atom changed three defects' by at most 0.2%. A mode near a band's edge can count as local in one cell and not in another, and one can be missed if it's weakly localised, above all in a gap, or if it lies mostly on a displaced neighbour. Under 1,000 cm⁻¹ HSE06's values, which come from its forces, are now and then rough. ", "definitions": "A local mode here lies outside the perfect crystal's phonon bands (over 1% above their top, or in a gap and 2.5% clear of them), and has at least 30% of its kinetic energy on the light atoms and their neighbours. The defect's other atoms may have modes of their own, which are given apart, and only where they were calculated and lie over 2% above the bands. The point group is that of the atoms within about 3 Å of the defect, to 0.05 Å. Modes that it makes degenerate are given as one, at their mean, since the cell's shape and its k-points can split them, and can lower the point group too. Wavenumbers are harmonic unless they're called anharmonic, and are for each element's commonest isotope. Whether a mode shows in infrared absorption or Raman scattering isn't calculated. A light atom's force constants and own wavenumbers are with every other atom held, along its three principal axes, and aren't lines of a spectrum. Its quartiles are those of the wavenumbers among which its kinetic energy along that axis is shared once all atoms move. Inside the host's bands these are rough, since they rest mostly on the perfect crystal's force constants, and are no sharp lines. A small v is a vacancy.", "structure_in_r²SCAN": {"shape": "One N lies on a 3-fold site of B, with 3 N at 1.32 to 1.43 Å. One Mg lies between the sites, with 4 N at 1.89 to 2.20 Å. A 3-fold site of B is empty, 2.55 Å from the N and 1.14 Å from the Mg. Those two atoms are 2.83 Å apart.", "point_group": "C1", "atoms_Å": {"N#1": "0.000 0.000 0.000", "N#2": "0.055 1.282 -0.310", "N#3": "1.196 -0.729 0.002", "N#4": "-1.248 -0.690 -0.080", "Mg#5": "-1.451 2.095 -1.226"}, "largest_force_left_eV/Å": 0.008}, "electrons_in_r²SCAN": {"net_spin_μB": 1, "moments_in_the_atoms'_spheres_μB": {"N#1": 0.38, "N#2": 0.14, "N#3": 0.05}, "least_gap_within_one_spin_at_the_k_point_eV": 2.05, "energies_of_other_net_spins_above_it_unrelaxed_eV": {"3 μB": 4.31}}, "top_of_the_host's_phonon_bands_in_r²SCAN": "1541 cm⁻¹, from the force constants of a perfect cell of 168 sites. Those lack the long-range field of the longest longitudinal optical waves, which may lie higher, or in a gap. Without that field a gap among the optical bands can also close, and a mode in it then isn't listed.", "local_modes": "In r²SCAN none was found about N#1, whose motion is shared among the host's own modes, or only weakly localised.", "light_atoms_in_r²SCAN": [{"atom": "N#1", "neighbours_Å": {"N#2": 1.32, "N#3": 1.4, "N#4": 1.428}, "principal_axes": [{"axis": "-0.07 -0.98 0.16", "force_constant_eV/Å²": 61.4, "own_wavenumber_cm⁻¹": 1092, "quartiles_cm⁻¹": [640, 1240, 1350]}, {"axis": "-1.00 0.06 -0.05", "force_constant_eV/Å²": 48.6, "own_wavenumber_cm⁻¹": 972, "quartiles_cm⁻¹": [670, 1060, 1130]}, {"axis": "-0.04 0.16 0.99", "force_constant_eV/Å²": 4.95, "own_wavenumber_cm⁻¹": 310, "quartiles_cm⁻¹": [250, 340, 360]}]}], "own_wavenumber_of_N#1_along_its_stiffest_axis": {"by_method_cm⁻¹": {"r²SCAN": 1092, "HSE06": 1142, "PBEsol": 1105, "RPBE": 1076}, "methods'_range_as_%_of_their_mean": 6.0}, "bonds_by_method_Å": {"N#1–N#2": {"r²SCAN": 1.32, "HSE06": 1.312, "PBEsol": 1.318, "RPBE": 1.327}}, "host_crystal": {"primitive_cell_Å": ["2.5040 0.0000 0.0000", "-1.2520 2.1685 0.0000", "0.0000 0.0000 6.6610"], "supercell_matrices": {"96 sites": [[3, 0, 1], [-3, 0, 1], [-2, -4, -1]]}}, "run_times": ["r²SCAN relaxation, force constants and local modes, in VASP, in the small cell (96 atoms): 1,329 s on 16 vCPUs (Intel Xeon).", "HSE06 relaxation and displacements, in VASP, in the small cell (96 atoms): 1,477 s on 32 vCPUs (AMD EPYC).", "PBEsol relaxation and displacements, in VASP, in the small cell (96 atoms): 641 s on 16 vCPUs (AMD EPYC).", "RPBE relaxation and displacements, in VASP, in the small cell (96 atoms): 706 s on 16 vCPUs (Intel Xeon).", "r²SCAN single point at another spin, in VASP, in the small cell (96 atoms): 147 s on 16 vCPUs (AMD EPYC)."]}